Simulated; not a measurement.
{"film": "amorphous SiOCN with 11% H", "guest": "Ag", "method": "Plane-wave PAW DFT in our DFT code, at Γ, in fixed periodic cells with one added atom of the guest. Many starts were proposed by a learned potential, and r²SCAN found every structure here, with a cutoff of 330 eV, coarse grids and a held total spin. Energies are single points at those structures, with a free spin and the program's search for lower electronic states, in r²SCAN, r²SCAN+rVV10 and PBEsol at 570 eV, and in HSE06 and DD-PBE0 at 510 eV. (The cutoffs are smooth, and the program's warnings quote their upper ends, 10% higher.) Another method may prefer another site, spin or path than r²SCAN's. DD-PBE0 is PBE0 with 1/ε∞ of exact exchange, here 0.36. A full shell with a wide gap was tested for a magnetic state only in r²SCAN. There is no spin–orbit coupling, and no thermal or zero-point term. A cell's highest filled and lowest empty Kohn–Sham levels are given where they lie at the guest, shifted for its images, which can put them outside the gap.", "cells": "The film is modelled by 5 periodic cells, with no surface, which were chosen from 12 for a low energy and a wide gap. Each was built from chosen groups, with no dangling bond, by Wooten, Winer and Weaire's bond switching on our own rough springs, at a chosen 2.25 g/cm³, so its chemistry is assumed, and a deposited film has more defects. The learned potential PET-MAD-S 1.6 then relaxed each, with or without a brief anneal, and kept whichever of 40 or more local disturbances lowered it, and r²SCAN+rVV10 relaxed it to zero stress. This record uses 3 of them.", "check_against_measurements": "We found no measured energy of solution or charge level to check these against. Ten ions' bonds in silica, two silicate glasses and As₂Se₃ were a mean of 3.7% from those in X-ray absorption, and mostly too long, which missed our mark of 3%. The measured ions have compensating charges nearby, which these lack, and six are in a glass of another composition.", "known_errors": "Cells scatter by a median 0.14 eV, and in 10 trials another seed's first search moved the stablest energy by a mean of 0.15 eV (each about 6% of a typical one), and at worst by 0.65 eV. In cells four times as large, 9 energies at charge +1 moved by a mean of 0.02 eV (about 1%), 16 at +2 by 0.10 eV (2%), and 10 at higher charges by 0.25 eV (5%), and at worst by 0.53 eV. About a tenth of charged sites have a potential that is centred away from the guest, and can be further off. VASP's r²SCAN, at the same structures, differed from 21 energies of solution by a mean of 0.04 eV (1.5%). A search twice as hard found a site over 0.1 eV lower for 16 of 81 charges, and ended that much higher for 3. Real films have rarer and deeper sites, and other defects, than a few small cells do, and their density may differ.", "film_alone": {"atoms_in_a_cell": {"Si": 40, "O": 40, "N": 18, "C": 10, "H": 14}, "density_g_per_cm3": 2.35, "r²SCAN_permittivity_at_Γ_as_a_median_of_three_cells": {"static": 4.79, "optical": 2.75}, "gap_at_Γ_eV": {"r²SCAN": 4.75, "r²SCAN+rVV10": 4.66, "PBEsol": 4.15, "HSE06": 5.63, "DD-PBE0": 7.36}}, "definitions": "An energy of solution is that of moving one atom from its own crystal (fcc Ag, relaxed in each semilocal method on a dense mesh), or from the vacuum, to the lowest site found in a cell. Any electrons go to or from the middle of that method's gap. A real contact sets another Fermi level, and each eV higher adds the charge × 1 eV, so a negative energy needn't mean that the metal dissolves. A charge is the whole cell's, and needn't be the guest's oxidation state. Its images are corrected by Kumagai and Oba's scheme. Charges from −1 to +2 were tried. A learned potential relaxed over 100 starts in a cell, in its voids and its bonds, and at each charge r²SCAN relaxed the lowest few and some others. In cell 3 r²SCAN also started from low sites found there for Zn. The guest replaces no atom, so a slow reaction with the film could end lower. A charge has values only if r²SCAN leaves no loose electron, hole or spin in the film in at least half of the cells, though the film's own bonds may take up or give a pair of electrons. A level under 0 or over the gap lies in a band. Two of the film's atoms count as bonded up to 0.33 Å over their covalent radii's sum, unless both are Si, Ge, B or P and they share two or more N, O or C neighbours. A bond is listed as broken or made only if their distance also changes by over 0.5 Å, and a metal's contacts with metals, Si or Ge aren't listed.", "stablest_charge_at_mid-gap": {"r²SCAN": "+1", "r²SCAN+rVV10": "+1", "PBEsol": "+1", "HSE06": "+1", "DD-PBE0": "+1"}, "its_mean_energy_of_solution_eV": {"from_its_crystal": {"r²SCAN": 1.98, "r²SCAN+rVV10": 1.89, "PBEsol": 2.19}, "from_the_free_atom": {"r²SCAN": -0.89, "r²SCAN+rVV10": -1.28, "PBEsol": -0.89, "HSE06": -0.67, "DD-PBE0": -0.82}}, "references'_moments_μB": {"the_free_atom": 1.0}, "mean_charge_levels_over_the_valence_edge_eV": {"r²SCAN": {"+1/−1": 2.48}, "r²SCAN+rVV10": {"+1/−1": 2.48}, "PBEsol": {"+1/−1": 2.16}, "HSE06": {"+1/−1": 3.21}, "DD-PBE0": {"+1/−1": 4.22}}, "methods_agree_on": {"the_stablest_charge": true, "the_sign_from_its_crystal": true, "the_sign_from_the_free_atom": true}, "by_charge": {"−1": {"mean_from_its_crystal_eV": {"r²SCAN": 2.2, "r²SCAN+rVV10": 2.19, "PBEsol": 2.36}, "mean_from_the_free_atom_eV": {"r²SCAN": -0.68, "r²SCAN+rVV10": -0.98, "PBEsol": -0.73, "HSE06": 0.12, "DD-PBE0": 0.26}, "r²SCAN_lowest_sites": {"cell 1": {"charge_correction_in_that_eV": 0.37, "film's_bonds_changed": {"broken": {"N–H": 1}}, "neighbours_Å": "H 1.61, N 2.15", "guest's_Bader_charge_e": 0.21, "cell's_moment_μB": 0, "highest_filled_level": {"over_the_film's_valence_edge_eV": 2.42, "share_on_the_guest": 0.48}, "atoms_within_3.6_Å_of_the_guest_xyz": "H -0.08 -1.22 -1.05; N 0.08 1.70 1.31; H 1.74 2.08 -0.38; Si -0.89 2.85 0.59; O -2.70 0.15 1.45; H -0.67 -0.40 3.01; H 0.76 -2.28 2.08; O 2.47 -2.04 0.01; N 2.44 1.81 -1.07; Si 0.42 1.59 2.96; O -2.44 2.34 0.25; O 0.41 1.57 -3.06"}, "cell 2": {"from_its_crystal_eV": 2.4, "charge_correction_in_that_eV": 0.38, "film's_bonds_changed": {"broken": {"N–H": 1}}, "neighbours_Å": "H 1.62, N 2.13", "guest's_Bader_charge_e": 0.19, "cell's_moment_μB": 0, "highest_filled_level": {"over_the_film's_valence_edge_eV": 1.63, "share_on_the_guest": 0.48}, "atoms_within_3.6_Å_of_the_guest_xyz": "H -1.40 -0.10 0.81; N 1.87 0.00 -1.02; H 0.70 -0.46 2.25; H -0.73 -2.27 0.99; Si 1.70 -0.11 -2.66; O 2.58 1.62 0.94; Si 3.08 1.03 -0.50; H 1.97 -2.53 -0.90; H -2.18 1.93 -1.65; O -1.43 0.04 -3.07; N 0.78 -0.57 3.26; N -1.24 -2.60 -1.95; N -0.97 -3.24 0.80"}, "cell 3": {"from_its_crystal_eV": 1.61, "charge_correction_in_that_eV": 0.39, "film's_bonds_changed": {"broken": {"Si–C": 1}}, "neighbours_Å": "C 2.12, Si 2.32", "guest's_Bader_charge_e": -0.01, "cell's_moment_μB": 0, "highest_filled_level": {"over_the_film's_valence_edge_eV": 2.45, "share_on_the_guest": 0.16}, "atoms_within_3.6_Å_of_the_guest_xyz": "C 0.03 -1.15 -1.78; Si -0.26 1.65 1.60; H 0.09 -2.22 -1.58; H -0.85 -0.97 -2.41; O -2.03 1.71 -1.07; Si 1.55 -0.64 -2.56; O 2.83 -0.65 -1.51; O -1.78 2.40 1.48; O 0.45 3.14 1.22; O -0.14 1.17 3.24; O -2.32 -2.15 1.67"}}}, "0": {"mean_from_its_crystal_eV": {"r²SCAN": 2.22, "r²SCAN+rVV10": 2.19, "PBEsol": 2.44}, "mean_from_the_free_atom_eV": {"r²SCAN": -0.65, "r²SCAN+rVV10": -0.98, "PBEsol": -0.65, "HSE06": -0.19, "DD-PBE0": -0.19}, "r²SCAN_lowest_sites": {"cell 2": {"from_its_crystal_eV": 2.45, "film's_bonds_changed": "none", "neighbours_Å": "N 2.56", "guest's_Bader_charge_e": 0.03, "cell's_moment_μB": 1.0, "guest's_Hirshfeld_moment_μB": 0.68, "highest_filled_level": {"over_the_film's_valence_edge_eV": 2.25, "share_on_the_guest": 0.63}, "lowest_empty_level": {"over_the_film's_valence_edge_eV": 3.4, "share_on_the_guest": 0.57}, "atoms_within_3.6_Å_of_the_guest_xyz": "N 0.51 -0.02 2.51; H -1.14 -0.16 -3.07; Si 0.74 -1.73 2.74; H 2.02 -1.84 -1.93; O -2.51 2.08 -1.01; H 2.46 -2.24 1.19; Si 2.03 0.83 2.78"}, "cell 3": {"from_its_crystal_eV": 1.67, "film's_bonds_changed": {"broken": {"Si–C": 1}}, "neighbours_Å": "C 2.18, Si 2.37", "guest's_Bader_charge_e": 0.1, "cell's_moment_μB": 1.0, "guest's_Hirshfeld_moment_μB": 0.25, "highest_filled_level": {"over_the_film's_valence_edge_eV": 1.62, "share_on_the_guest": 0.29}, "lowest_empty_level": {"over_the_film's_valence_edge_eV": 2.72, "share_on_the_guest": 0.26}, "atoms_within_3.6_Å_of_the_guest_xyz": "C -0.87 -0.84 -1.82; Si -1.13 1.65 1.28; H -1.71 -0.20 -2.05; H -1.18 -1.85 -1.56; O 1.90 -0.74 -1.85; Si 0.60 -0.67 -2.86; O -1.08 1.02 2.83; N 2.37 0.45 2.25; O -0.53 3.14 0.88; O -2.67 2.14 1.02; O 0.48 -1.13 3.37"}}}, "+1": {"mean_from_its_crystal_eV": {"r²SCAN": 1.98, "r²SCAN+rVV10": 1.89, "PBEsol": 2.19}, "mean_from_the_free_atom_eV": {"r²SCAN": -0.89, "r²SCAN+rVV10": -1.28, "PBEsol": -0.89, "HSE06": -0.67, "DD-PBE0": -0.82}, "r²SCAN_lowest_sites": {"cell 1": {"charge_correction_in_that_eV": 0.3, "film's_bonds_changed": "none", "neighbours_Å": "O 2.38, N 2.38", "guest's_Bader_charge_e": 0.7, "cell's_moment_μB": 0, "lowest_empty_level": {"over_the_film's_valence_edge_eV": 3.12, "share_on_the_guest": 0.48}, "atoms_within_3.6_Å_of_the_guest_xyz": "O 0.29 1.80 1.53; N -0.60 -1.23 -1.95; O -1.54 2.59 0.12; O 2.08 -1.49 -1.75; O 2.66 0.81 1.57; N -0.20 -3.19 0.31; H -0.90 -2.92 1.00; O -2.88 -1.35 0.60; Si 0.95 -1.17 -2.86; Si -2.05 -0.26 -2.58; Si -0.69 -2.98 -1.32; Si 1.75 1.95 2.26; Si -0.85 3.01 1.53; O 1.31 -2.37 2.31"}, "cell 2": {"from_its_crystal_eV": 1.94, "charge_correction_in_that_eV": 0.3, "film's_bonds_changed": "none", "neighbours_Å": "O 2.26, N 2.28, O 2.69", "guest's_Bader_charge_e": 0.67, "cell's_moment_μB": 0, "lowest_empty_level": {"over_the_film's_valence_edge_eV": 3.14, "share_on_the_guest": 0.38}}, "cell 3": {"from_its_crystal_eV": 1.94, "charge_correction_in_that_eV": 0.31, "film's_bonds_changed": "none", "neighbours_Å": "N 2.35, O 2.62", "guest's_Bader_charge_e": 0.7, "cell's_moment_μB": 0, "lowest_empty_level": {"over_the_film's_valence_edge_eV": 3.06, "share_on_the_guest": 0.43}, "atoms_within_3.6_Å_of_the_guest_xyz": "N -2.34 -0.26 0.10; H 0.52 0.53 2.37; O 2.45 -0.31 -0.87; O -0.96 2.51 0.50; H -2.62 0.09 -0.82; O 1.49 -2.36 0.09; O 1.75 2.33 0.94; Si -2.37 -1.99 0.38; O 1.62 2.00 -1.84; O -1.53 -2.72 -0.84; O -1.90 -1.75 1.95; Si 2.43 0.63 -2.22; Si 0.42 3.32 0.78; Si 2.94 -1.88 -0.56; C 0.56 1.03 3.35; Si -3.24 0.63 1.38"}}}}, "charges_with_no_value": {"+2": "In r²SCAN a hole lies in the film, or in a new bond between its anions, in most or all of the cells."}, "run_times": ["the guest's starting places, by geometry alone, 3 runs: 10 to 11 s each on 4 vCPUs (AMD EPYC 9755).", "relaxations with a learned potential, and not DFT, 24 runs (123 atoms): 3 to 28 s each on one shared H100.", "relaxations at each charge, in r²SCAN at the searches' cutoff, in our DFT code, 3 runs (123 atoms): 75 to 101 s each on one H100.", "single points in r²SCAN, then r²SCAN+rVV10, then PBEsol, with the search for lower states, in our DFT code, 12 runs (122 to 123 atoms): 45 to 241 s each on 8 vCPUs (AMD EPYC, AMD EPYC 9755).", "single points in HSE06, then DD-PBE0, with the search for lower states, in our DFT code, 3 runs (122 atoms): 16 to 19 s each on one H200.", "relaxations of the film with the guest taken out, in r²SCAN at the searches' cutoff, in our DFT code, 3 runs (122 atoms): 165 to 369 s each on 4 vCPUs (AMD EPYC 9755).", "single points in HSE06, then DD-PBE0, with the search for lower states, in our DFT code, 9 runs (123 atoms): 16 to 30 s each on one H100.", "relaxations at each charge, in r²SCAN at the searches' cutoff, in our DFT code, 3 runs (123 atoms): 68 to 208 s each on 4 vCPUs (AMD EPYC 9755).", "the free atom in r²SCAN, in our DFT code (1 atoms): 19 s on 8 vCPUs (AMD EPYC).", "the free atom in r²SCAN+rVV10, in our DFT code (1 atoms): 20 s on 8 vCPUs (AMD EPYC).", "the free atom in PBEsol, in our DFT code (1 atoms): 10 s on 8 vCPUs (AMD EPYC).", "the free atom in HSE06, in our DFT code (1 atoms): 25 s on 8 vCPUs (AMD EPYC).", "the free atom in DD-PBE0, in our DFT code (1 atoms): 65 s on 8 vCPUs (Intel Xeon).", "the guest's own crystal, relaxed in r²SCAN, in our DFT code (1 atoms): 9 s on 8 vCPUs (AMD EPYC).", "the guest's own crystal, relaxed in r²SCAN+rVV10, in our DFT code (1 atoms): 10 s on 8 vCPUs (AMD EPYC).", "the guest's own crystal, relaxed in PBEsol, in our DFT code (1 atoms): 7 s on 8 vCPUs (AMD EPYC)."]}